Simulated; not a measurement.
{"formula": "CsYZnTe2Se", "space_group": "Cmcm", "property": "relaxed structure and formation energy", "method": {"name": "r²SCAN+rVV10", "program": "dft"}, "notes": ["A learned potential took the relaxation's first steps, and DFT finished it. No distortion of lower symmetry was looked for, except any that an order of spins or orbitals brings, so the crystal may be unstable against one.", "The values with spin–orbit coupling rest on a further run, with no atom moved. All the others leave it out.", "The hull is built from a list of measured and predicted phases of these elements, in the same method. Most of those were relaxed by a learned potential and then loosely by DFT, which in a few left the potential's cell as it was.", "In our tests the cohesive energies of 22 transition metals missed by 0.4 eV per atom on average, and a compound carries its elements' errors in proportion.", "Our list of phases has no other structure of this formula, so none was compared.", "The gap in r²SCAN+rVV10 is typically 20 to 30% too narrow, by our tests.", "With spin–orbit coupling a gap in r²SCAN+rVV10 is usually too narrow, so it needn't be nearer the real one than the gap without."], "values": {"formation_energy_eV_per_atom": -1.427, "energy_above_hull_meV_per_atom": 4, "cohesive_energy_eV_per_atom": 3.85, "band_gap_eV": 1.69, "gap_is_direct": true, "least_direct_gap_eV": 1.69, "density_g_per_cm3": 5.23, "volume_Å3_per_atom": 32.9, "magnetic_order": "none", "formation_energy_with_spin_orbit_eV_per_atom": -1.421, "band_gap_with_spin_orbit_eV": 1.53, "least_direct_gap_with_spin_orbit_eV": 1.53, "dimensions_of_bonding": 3, "is_polar": false, "nearest_neighbours_Å": {"Zn–Se": 2.58, "Zn–Te": 2.62, "Y–Se": 2.9, "Cs–Se": 3.71}, "neighbours": {"Cs": "2 Se at 3.71 Å and 6 Te (2 at 3.79 and 4 at 3.85 Å)", "Y": "2 Se at 2.90 Å and 4 Te at 3.06 Å [YSe₂Te₄ octahedron]", "Zn": "2 Se at 2.58 Å and 2 Te at 2.62 Å [ZnSe₂Te₂ tetrahedron, angles 107 to 115°]", "Te": "1 Zn at 2.62 Å, 2 Y at 3.06 Å and 3 Cs (1 at 3.79 and 2 at 3.85 Å)", "Se": "2 Zn at 2.58 Å (112° apart), 2 Y at 2.90 Å and 2 Cs at 3.71 Å"}, "shortest_distances_of_other_pairs_Å": {"Y–Zn": 3.6}, "lowest_mixture_of_other_formulas": [{"formula": "CsYZnTe3", "space_group": "Cmcm", "share_of_atoms": 0.667, "formation_energy_eV_per_atom": -1.313, "structure_is_from": "the Materials Project"}, {"formula": "CsYZnSe3", "space_group": "Cmcm", "share_of_atoms": 0.333, "formation_energy_eV_per_atom": -1.666, "structure_is_from": "the Materials Project"}], "energy_above_that_mixture_meV_per_atom": 4}, "structure": {"cell": {"a": 4.298, "b": 16.381, "c": 11.215}, "sites": [["Cs", "4c", 0, 0.2696, 0.25], ["Y", "4a", 0, 0, 0], ["Zn", "4c", 0, 0.5421, 0.25], ["Te", "8f", 0, 0.3717, 0.5535], ["Se", "4c", 0, 0.9544, 0.25]], "relaxed_in": "r²SCAN+rVV10", "before_relaxation": {"source": "a calculated one from the Open Quantum Materials Database", "space_group": "Cmcm", "cell": {"a": 4.347, "b": 16.811, "c": 11.286}, "sites": [["Cs", "4c", 0, 0.2661, 0.25], ["Y", "4a", 0, 0, 0], ["Zn", "4c", 0, 0.5381, 0.25], ["Te", "8f", 0, 0.375, 0.5539], ["Se", "4c", 0, 0.9518, 0.25]]}}, "notes_on_the_results": {"notes": ["Through its 4 Te and 2 Se, Y shares edges with 2 Y and 4 Zn, and corners with 2 Y (Y–Se–Y 150°). Through its 2 Te and 2 Se, Zn shares edges with 4 Y, and corners with 2 Zn (Zn–Se–Zn 112°). That count leaves out Cs.", "The formation energy is relative to bcc Cs, hcp Y (ferromagnetic in r²SCAN+rVV10, unlike the real metal; the moments lower that metal by about 40 meV per Y atom), hcp Zn, trigonal Te and trigonal Se.", "No moments survive from a start with parallel spins.", "The band gap is direct, at Γ."], "on_the_method": {"known_error": "On compounds with a large volume per atom in our tests, it missed measured formation enthalpies by 0.06 eV per atom and volumes by 1.7% on average. Its competing phases and elements may have used any of our builds. Put on one zero, their energies agreed within 0.13 meV per atom in nine of ten, but about one magnetic run in fifty ended in another state."}}, "run_times": {"relaxation_and_ground_state": ["The learned potential PET-MAD, first guess at the structure, which DFT may not use (12 atoms): 9 s on 4 vCPUs (Intel Xeon).", "r²SCAN+rVV10 single point, 3 runs (12 atoms): from 12 s (20 k-points) to 33 s (24 k-points, spin-polarised) on 4 vCPUs, summing to 72 s.", "r²SCAN+rVV10 relaxation (12 atoms, 24 k-points, 6 steps): 37 s on 4 vCPUs (AMD EPYC).", "r²SCAN+rVV10 single point with band energies (12 atoms, 24 k-points, bands at 49 k-points): 6 s on 16 vCPUs (AMD EPYC).", "r²SCAN+rVV10 single point with band energies (12 atoms, 24 k-points, bands at 8 k-points): 16 s on 4 vCPUs (AMD EPYC).", "r²SCAN+rVV10+SOC single point with band energies, 2 runs (12 atoms, 20 k-points): 8 s (with a search for the band edges over many further k-points) and 17 s (bands at 8 k-points) on 16 vCPUs.", "Together these used 17 vCPU-minutes."]}}